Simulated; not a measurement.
{"step": "TiCpCl3* + SiH3* → TiCpCl2* + SiH3Cl*", "abbreviations": {"Cp": "cyclopentadienyl, C5H5"}, "face": "C54-TiSi₂(111)", "about": "Part of a network of reactions for the thermal atomic layer deposition of TiSi2 on itself. The slab was cut from the crystal at rev-vdW-DF2's lattice (a = 4.805, b = 8.267, c = 8.541 Å), and is 6.9 Å thick, with its lowest 42% of atoms held and Si outermost. In rev-vdW-DF2 it had the lowest surface energy of 26 endings of 9 low-index faces that aren't polar, each in its smallest cell, at chemical potentials midway between those of the film's equilibria with its two neighbouring solids. In rev-vdW-DF2's tests of this slab with Cl, CO and an adatom, a finer k-mesh than the energies' moved an energy of adsorption by up to 0.01 eV (1.1%), a wider cell (where the site was the same) by 0.006 eV (0.5%), and more held layers by 0.04 eV (3.5%), where the percentages are of those energies' mean size. The film is taken to be this form of the crystal, though it may grow in another, or be amorphous.", "method": "Plane-wave PAW DFT in our DFT code. rev-vdW-DF2 made the structures and vibrations, from starts that learned potentials proposed, and r²SCAN+rVV10, optB88-vdW and RPBE are single points on those structures. optB88-vdW is close kin to rev-vdW-DF2, so their agreement shows little, and RPBE has no dispersion, so it binds large fragments too weakly. A star marks what is adsorbed. Each fragment is alone in its cell on a clean face, where a film that grows is crowded and rough. Energies are electronic, with no zero-point energy unless they say so. The slab is Ti32Si64, with its lowest 40 atoms held, in a cell of 1.82 nm² by 25 Å, with a dipole correction. Its k-mesh is 2×2 shifted for structures and 2×2 shifted for energies, which are extrapolated from a Gaussian smearing of 0.2 eV. Each energy had a search for lower electronic states. rev-vdW-DF2's also tested for a magnet, and the other methods have spin only where it found one. Wavenumbers are with the slab held still, so by the reduced mass the stretch of a bond to one of its atoms is too low, by up to about half where that atom is much the lighter. Reactants and products are each at their lowest found, and apart, from runs that aren't among those timed here. For a metal complex that any cycle doses, a whole silane, H2, O2, O3 and N2O, that is only among the forms in which it lands from the gas. Atoms count as bonded within 1.22 times the sum of their covalent radii plus 0.1 Å, and hollows of different stacking aren't told apart.", "search": "The learned potential PET-MAD began 18 scans and 40 guesses with the bonds half made, and refined the lowest, which it also tried at 24 other places. Another learned potential climbed from 32 copies of the lowest tops. DFT tried 2 of the lowest paths, and a lower one may exist. Moves between sites and conformers are taken to be faster than the step. One calculator jumped between all these structures, which is the likely cause of any warning on its trajectory's energy.", "known_errors": ["Against 15 barriers of small molecules on Ru, Rh, Ir and NiAl, derived from measurements (three are those of functionals that match molecular beams, one of them RPBE), the mean absolute error was 0.41 eV (46% of the mean size) in rev-vdW-DF2, 0.50 (55%) in r²SCAN+rVV10, 0.35 (39%) in optB88-vdW and 0.16 (18%) in RPBE. On average rev-vdW-DF2 put the 7 from the gas 0.56 eV (77%) too low, the 5 splittings on the surface 0.29 eV (31%) too low and the 3 recombinations 0.28 eV (22%) too high. In rev-vdW-DF2, 29 differences between them of over 0.2 eV (0.87 on average) were 58% off, and 86% had the right sign. So rev-vdW-DF2 missed our pass mark (0.2 eV and 25%, with differences under 50% off and 85% right in sign). RPBE met it. Trends between faces are barely tested. No measured case had a halogen, a precursor or a large ligand, or was on Mo or a silicide.", "In all 26 whole reactions that were checked against tabulated enthalpies (of metal halides, carbonyls and RuO₄), all four methods put the way from the gaseous precursor to the film too far uphill, by a mean 1.6 to 1.9 eV a molecule (47% to 57% of the mean size). Their spread doesn't show this error, and how it's shared among the steps is unknown.", "A random 162 steps were searched again on PET-MAD alone, about three times as hard and from another seed. In rev-vdW-DF2 its top was over 0.1 eV lower (about 14% of a typical barrier) in 24, and that much higher in 11. Only 10 of the lower ones were converged saddles that lead to the products, and those were at most 0.5 eV lower.", "As a test of the program alone, VASP made r²SCAN+rVV10 single points on the same structures for 1099 steps of smaller fragments without spin. Its barriers differed from our DFT code's by a mean 0.004 eV (0.6% of their mean size), and by at most 0.03."], "outcome": "On the lowest proposed path DFT couldn't converge this step's saddle, so the barrier is only an estimate, which may be too high or too low. The top is no stationary point: DFT relaxed it with its reacting coordinates held where PET-MAD's path was highest, and with springs on any other bond within the adsorbate that was about to part. ", "reaction_energy_eV": {"rev-vdW-DF2": 0.08, "r²SCAN+rVV10": 0.12, "optB88-vdW": 0.07, "RPBE": 0.32, "range": "0.25 eV, 169% of their mean size (0.05 eV without RPBE)", "signs": "agree"}, "in_rev-vdW-DF2": {"apart": {"TiCpCl3*": "no bond to the slab", "SiH3*": "Si to 1 Si and 1 Ti; H to 1 Ti", "TiCpCl2*": "Ti to 2 Si and 1 Ti; Cl to 1 Ti", "SiH3Cl*": "no bond to the slab"}, "at_the_top": {"bonds_to_the_slab_Å": {"Ti1–Si(s)": [2.56], "Cl14–Ti(s)": [2.7], "Si15–Si(s)": [2.56], "Si15–Ti(s)": [2.75], "H17–Ti(s)": [1.86]}, "own_bonds_Å": {"Ti1–C2": 2.42, "Ti1–C4": 2.33, "C2–C4": 1.42, "Ti1–C6": 2.3, "C4–C6": 1.42, "Ti1–C8": 2.36, "C6–C8": 1.42, "Ti1–C10": 2.44, "C2–C10": 1.41, "C8–C10": 1.42, "Ti1–Cl13": 2.26, "Ti1–Cl14": 2.33, "Cl12–Si15": 2.15, "Si15–H16": 1.51, "Si15–H17": 1.77, "Si15–H18": 1.5}, "bader_charge_e": -0.43, "bader_charges_e": {"Ti1": 1.6, "C2": -0.12, "C4": -0.14, "C6": -0.15, "C8": -0.14, "C10": -0.13, "Cl12": -0.73, "Cl13": -0.59, "Cl14": -0.63, "Si15": 2.03}, "work_function_eV": {"clean": 4.68, "with_it": 4.6}, "d_band_centre_of_the_bonded_atoms_when_clean_eV": 1.13, "largest_move_of_a_slab_atom_Å": 0.26, "wavenumbers_cm-1": "60i 35 40 54 57 61 66 86 128 135 141 171 178 202 213 265 281 329 350 358 417 422 481 591 594 716 737 777 799 807 817 828 830 873 888 907 1003 1008 1049 1054 1125 1246 1359 1362 1384 1422 1428 2047 2090 3123 3132 3144 3150 3161"}}, "notes": ["TiCpCl3* is taken as it lands from the gas, with no full bond from its Ti to the slab. A form with one may be much lower, and may be the one in which it lands on another face.", "SiH3Cl* is taken as it lands from the gas, with no full bond from its Si to the slab. A form with one may be much lower, and may be the one in which it lands on another face.", "Whatever has over nine atoms other than H is in a wider cell than the rest. Each energy is taken against its own cell's clean slab.", "Another path has a saddle in rev-vdW-DF2, at +0.61 eV from this top."], "doubts": ["Some of these results are doubtful; see the notes after them."], "notes_on_the_results": {"doubts": ["SiH3Cl* has a pose 0.24 eV lower in rev-vdW-DF2 that counts as broken, though its Si–H distance is only 1.93 Å, so its energy depends on where a bond is taken to end."]}, "run_times": ["a search for a fragment's poses with the learned potential PET-MAD (110 atoms): 641 s on 16 vCPUs (AMD EPYC).", "a search for a step's saddles with the learned potential PET-MAD (114 atoms): 2,368 s on 16 vCPUs (AMD EPYC).", "rev-vdW-DF2 search for a saddle and its ends in our DFT code, with the learned potential PET-MAD choosing the steps (114 atoms): 5,991 s on 16 vCPUs (AMD EPYC).", "rev-vdW-DF2 relaxation of a slab in our DFT code (96 atoms): 48 s on 16 vCPUs (AMD EPYC).", "rev-vdW-DF2 single point on a slab in our DFT code, with a search for lower electronic states, 3 runs (96 to 114 atoms): 31 to 220 s each on 16 vCPUs (AMD EPYC).", "r²SCAN+rVV10 single point on a slab in our DFT code, with a search for lower electronic states, 2 runs (96 to 114 atoms): 117 to 581 s each on 16 vCPUs (AMD EPYC, Intel Xeon).", "optB88-vdW single point on a slab in our DFT code, with a search for lower electronic states, 2 runs (96 to 114 atoms): 30 to 253 s each on 16 vCPUs (AMD EPYC, Intel Xeon).", "RPBE single point on a slab in our DFT code, with a search for lower electronic states, 2 runs (96 to 114 atoms): 22 to 132 s each on 16 vCPUs (AMD EPYC, Intel Xeon).", "searches for saddles and their ends with a learned potential, and not DFT (114 atoms): 37 s on one shared H100.", "rev-vdW-DF2 force constants of an adsorbate by finite differences in our DFT code, 3 runs (114 atoms): 604 to 781 s each on 16 vCPUs (AMD EPYC)."]}